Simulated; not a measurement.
{"what": "the O 1s, Ti 2p and N 1s XPS lines at a defect", "defect": "interstitial O", "place": "2.4 Å inside the electrode from interface 1", "stack": "monoclinic ZrO₂(010) between TiN(001) electrodes with 5.5 more O per nm²", "series": ["XPS lines: Interstitial O, in a stack of monoclinic ZrO₂(010) between TiN(001) electrodes with 5.5 more O per nm², by its depth"], "model": "The clean cell has 300 atoms and an area of 108 Å², with sides of 10.7 and 10.8 Å. It repeats the electrode and the oxide with no vacuum, so it's a shorted capacitor with two interfaces, whose outer planes of metal are 22.0 Å apart. The electrode is 5 atomic planes of rock-salt TiN(001). It's strained by +3.3% and −2.3% in the plane, to fit the oxide, which has r²SCAN's lattice. The oxide has 6 O atoms beyond its formula for each interface. From interface 1 to 2, its planes of 8 cations have 14, 16, 16, 16, 16, 16, 16 and 14 O atoms before, between and after them. The learned potential PET-MAD annealed its faces from 2200 K, with springs that kept the electrode whole and the layers from mixing. r²SCAN took the lowest of 3 such stacks, tried 14 local disturbances on it (none of the last round lowered it by over 0.06 eV), and relaxed its atoms and period. It is one model, and a real interface has many structures.", "method": "XPS binding energies by ΔSCF in VASP 6.6.1, with plane waves to 420 eV and PAW potentials, in the meta-GGA r²SCAN, the meta-GGA LAK and the GGA PBEsol, each self-consistent. A binding energy is the total energy with one core electron taken from one atom, less the ground state's, with the atoms held. The valence electrons relax about the hole. The hole is spherical and has no spin, and the other core electrons are frozen, so there are no multiplets, spin–orbit splittings, satellites or widths. The structures were relaxed beforehand in our DFT code's r²SCAN. The runs have the one k-point (¼, ¼, 0), 0.2 eV of Gaussian smearing and no spin. The electron goes to the Fermi level, so the cell stays neutral. The hole's periodic images are removed by this study's own model of a Gaussian charge between grounded plates, with the oxide's calculated optical permittivity. The metal's electrons screen the hole, partly on its own atom, whose gain is counted in the bands within about 1 eV of the Fermi level. Holes are made only in the metal and within about 5.5 Å of it, since in so small a cell a further one and its images can pull the oxide's conduction band down to the Fermi level. The defect has the lowest form that a search found near its site, from starts that were built by rule or proposed by learned potentials. It's named as it was built, and its bonds show what it became. Only a few of the added and near atoms have a hole. Most near ones were picked for a bond to an added atom or for the largest change of their potential in our DFT code, so they aren't typical. The Fermi level sets its charge. Its own images are removed by that model too, with the static permittivity and a charge that is fitted to the far atoms' levels. The PAW files are N, O, Ti_sv and Zr_sv. Where mixing didn't settle, a run went on by direct minimisation, and any error from FEXCP is that first try's.", "known_errors": "Against measurements, this study's HSE06 values (r²SCAN's at metals) were off on average by 0.32 eV (28.4%) in 55 shifts of atoms at interfaces or defects (with the right sign in 50 of the 51 of 0.3 eV or more), 0.33 eV (12.1%) in 16 shifts between layers (with the right sign in 16 of the 16 of 0.3 eV or more) and 0.42 eV (42% of a typical shift of 1 eV) in 38 lines counted from another element's or from a metal's Fermi level. Our marks are 25% with nine right signs in ten for each of the first two groups, and 0.5 eV for the third. By those, the first misses. Without GeO₂'s values, whose miss led us to change Ge's PAW file, the first group was 0.29 eV (26.6%) off, and the first misses. 49 more measured values have no calculated one. A measured peak's assignment to a bonding is itself often inferred, and some were measured on another shell, as Ga's and Ge's 3d. Of the shifts in the first two groups, O's 12 were 0.50 eV (32.1%) off. As a test of the frozen core, HSE06's shifts between gas molecules were set against all-electron ΔSCF in PySCF: O 1s was, on average over 15 shifts, 0.02 eV (1%) off; Ti 2p was, in one shift, 0.29 eV (7%) too large; N 1s was, on average over 5 shifts, 0.07 eV (2%) off. The oxide's binding energies include this model's interface dipole, and are probably too high: against 18 measurements, such stacks' barriers for electrons in our DFT code's HSE06 were 0.8 eV off on average (25%) with oxidised interfaces and 1.3 eV (42%) with stoichiometric ones, mostly too low. In r²SCAN, in two stacks on Ru, a 4 × 4 mesh of k-points lowered the metal's line by 0.12 to 0.13 eV, which can be most of a metal atom's shift, and six of the oxide's by up to 0.06 eV (6% of a shift of 1 eV). In four stacks, twice the area moved eight of the oxide's lines by −0.07 to +0.12 eV. It raised most those whose hole draws part of an electron into the oxide, as happens where the barrier is low. ", "notes": ["With the defect, N88 lies 2.5 Å from its own site in the clean stack; the added O301 has taken the site of N88; 11 bonds beyond the defect's own atoms have formed or broken, so the changes include a rearrangement of the stack."], "conventions": "A shift is positive where the binding energy is higher, and counts from a layer's mean line in the clean stack: O 1s from that of the monoclinic ZrO₂(010) and Ti 2p and N 1s from that of the electrode. A mean line is that of the layer's regular inner atoms, with their mean initial state and the mean screening of up to three of them. In the oxide they are those 3 to 5.5 Å from the metal, which screens them more than it would a thick film, and so unevenly that this zero is uncertain by a few tenths of an eV. A shift's initial-state part is that of the core's Kohn–Sham level in the ground state, and its final-state part is the rest, which comes from how the hole is screened. Each binding energy is calculated as a difference from the same line in a gas, and put on an absolute scale by the measured O 1s at 539.9 eV in H₂O (as given in Huang, J. Chem. Theory Comput., 20, 7990, 2024), Ti 2p₃/₂ at 465.4 eV in TiCl₄ (as given in Kahk, Faraday Discuss., 236, 364, 2022) and N 1s at 405.56 eV in NH₃ (as given in Huang, J. Chem. Theory Comput., 20, 7990, 2024). A shift uses no measured value. Bader charges are our DFT code's, in r²SCAN, without the hole. Atoms keep their numbers in the clean stack. A depth counts from the plane that divides two layers, which an interface's own atoms can lie on either side of. Added atoms follow the last. A change is an atom's binding energy with the defect, less its own in the clean stack. Places in Å count from the defect's centre, with z across the layers.", "mean_lines_of_the_clean_stack": [{"line": "Ti 2p", "layer": "electrode", "inner_atoms": 12, "of_which_a_hole_counts_in_the_mean": 1, "shift_eV": "the zero", "Ti 2p₃/₂ binding energy from the Fermi level, eV": {"r²SCAN": 455.04, "LAK": 454.92, "PBEsol": 455.49}, "standard_deviation_of_their_initial_state_shifts_in_PBEsol_eV": 0.02}, {"line": "N 1s", "layer": "electrode", "inner_atoms": 12, "of_which_a_hole_counts_in_the_mean": 1, "shift_eV": "the zero", "N 1s binding energy from the Fermi level, eV": {"r²SCAN": 397.18, "LAK": 397.12, "PBEsol": 397.4}, "standard_deviation_of_their_initial_state_shifts_in_PBEsol_eV": 0.03}, {"line": "O 1s", "layer": "monoclinic ZrO₂(010)", "inner_atoms": 32, "of_which_a_hole_counts_in_the_mean": 3, "shift_eV": "the zero", "O 1s binding energy from the Fermi level, eV": {"r²SCAN": 530.52, "LAK": 530.48, "PBEsol": 530.59}, "standard_deviation_of_their_initial_state_shifts_in_PBEsol_eV": 0.24, "part of the line that is screening by the other layers, in the continuum model, eV": -0.26}], "the_same_atoms_in_the_clean_stack": [{"atom": "Ti70", "place": "4.3 Å into the electrode from the electrode's outer plane at interface 2", "bonds_angstrom": {"N54": 2.089, "N68": 2.118, "N59": 2.124, "N40": 2.133, "N58": 2.16, "N88": 2.189}, "bader_charge": 1.8, "Ti 2p shift, eV": {"r²SCAN": -0.02, "LAK": -0.02, "PBEsol": -0.02}, "parts_of_PBEsol's_shift_eV": {"initial_state": -0.02, "final_state": 0.0}, "Ti 2p₃/₂ binding energy from the Fermi level, eV": {"r²SCAN": 455.03, "LAK": 454.9, "PBEsol": 455.47}}, {"atom": "N88", "place": "2.2 Å into the electrode from the electrode's outer plane at interface 1", "bonds_angstrom": {"Ti87": 2.086, "Ti92": 2.1, "Ti95": 2.119, "Ti91": 2.122, "Ti70": 2.189, "Ti118": 2.475}, "bader_charge": -1.76, "N 1s shift, eV": {"r²SCAN": -0.27, "LAK": -0.28, "PBEsol": -0.24}, "parts_of_PBEsol's_shift_eV": {"initial_state": -0.17, "final_state": -0.07}, "N 1s binding energy from the Fermi level, eV": {"r²SCAN": 396.91, "LAK": 396.83, "PBEsol": 397.15}}], "with_the_defect": [{"place": "2.4 Å into the electrode from the electrode's outer plane at interface 1", "new_bonds_angstrom": {"Ti70–O301": 2.05, "Ti87–O301": 2.17, "N88–N116": 1.35, "N88–Ti119": 2.06, "Ti91–O301": 2.18, "Ti92–O301": 2.24, "Ti95–O301": 2.22, "Ti118–O125": 2.17}, "broken_bonds_angstrom": {"Ti70–N88": 4.48, "Ti87–N88": 3.49, "N88–Ti91": 4.24, "N88–Ti92": 3.14, "N102–Ti118": 2.75, "N116–Ti118": 3.05, "N116–Ti119": 2.9, "Ti119–O291": 2.84}, "atoms_with_a_hole": [{"atom": "O301", "which": "added", "place": "2.4 Å into the electrode from the electrode's outer plane at interface 1", "bonds_angstrom": {"Ti70": 2.046, "Ti87": 2.17, "Ti91": 2.179, "Ti95": 2.222, "Ti92": 2.238}, "bader_charge": -1.39, "O 1s shift, eV": {"r²SCAN": 0.2, "LAK": 0.24, "PBEsol": 0.2}, "parts_of_PBEsol's_shift_eV": {"initial_state": 0.98, "final_state": -0.78}, "O 1s binding energy from the Fermi level, eV": {"r²SCAN": 530.72, "LAK": 530.72, "PBEsol": 530.8}}, {"atom": "Ti70", "which": "bonded to the added O", "place": "4.2 Å into the electrode from the electrode's outer plane at interface 2", "bonds_angstrom": {"O301": 2.046, "N54": 2.08, "N40": 2.099, "N68": 2.127, "N59": 2.13, "N58": 2.15}, "bader_charge": 1.87, "Ti 2p shift, eV": {"r²SCAN": 0.09, "LAK": 0.09, "PBEsol": 0.08}, "parts_of_PBEsol's_shift_eV": {"initial_state": 0.1, "final_state": -0.02}, "Ti 2p₃/₂ binding energy from the Fermi level, eV": {"r²SCAN": 455.14, "LAK": 455.01, "PBEsol": 455.56}, "change_eV": {"r²SCAN": 0.11, "LAK": 0.11, "PBEsol": 0.09}, "parts_of_PBEsol's_change_eV": {"initial_state": 0.11, "final_state": -0.02}}, {"atom": "N88", "which": "2.7 Å from the defect's centre", "place": "in the electrode's outer plane at interface 1", "bonds_angstrom": {"N116": 1.352, "Ti95": 2.006, "Ti118": 2.038, "Ti119": 2.062}, "bader_charge": -0.91, "N 1s shift, eV": {"r²SCAN": 0.24, "LAK": 0.22, "PBEsol": 0.21}, "parts_of_PBEsol's_shift_eV": {"initial_state": -0.06, "final_state": 0.27}, "N 1s binding energy from the Fermi level, eV": {"r²SCAN": 397.42, "LAK": 397.34, "PBEsol": 397.6}, "change_eV": {"r²SCAN": 0.5, "LAK": 0.51, "PBEsol": 0.45}, "parts_of_PBEsol's_change_eV": {"initial_state": 0.11, "final_state": 0.34}}], "near_atoms_angstrom": {"O301": [0.0, 0.0, 0.0], "Ti70": [0.0, -0.05, -2.05], "Ti87": [2.11, -0.47, 0.22], "Ti91": [0.32, 2.15, 0.11], "Ti95": [-0.3, -2.18, 0.33], "Ti92": [-2.2, 0.38, 0.15], "N88": [-0.63, -1.44, 2.16], "N75": [2.35, 1.66, 0.17], "N54": [2.04, -0.45, -1.98], "N59": [-2.09, 0.38, -1.95], "N58": [0.29, 2.08, -1.98], "N68": [-0.34, -2.15, -1.95], "N89": [-2.42, -1.72, 0.15], "N106": [0.25, 2.15, 2.1], "Ti118": [-0.27, 0.36, 3.04], "N79": [-1.8, 2.51, 0.19], "N102": [2.18, -0.5, 2.15]}, "PBEsol's initial-state changes of the near atoms' lines, with no hole, eV": {"Ti70 2p": 0.11, "Ti87 2p": 0.12, "Ti91 2p": 0.1, "Ti95 2p": 0.07, "Ti92 2p": 0.12, "N88 1s": 0.11, "N75 1s": -0.04, "N54 1s": -0.06, "N59 1s": 0.01, "N58 1s": 0.02, "N68 1s": -0.08, "N89 1s": -0.03, "N106 1s": -0.12, "Ti118 2p": -0.44, "N79 1s": 0.12, "N102 1s": -0.14}}], "agreement_of_the_functionals_on_the_changes": {"margin": 0.1, "all methods": {"on_each_atom's_sign": {"agree": 1, "disagree": 0, "too_close_to_tell": 1}, "on_each_pair's_order": {"agree": 1, "disagree": 0}}, "LAK against r²SCAN": {"on_each_atom's_sign": {"agree": 2, "disagree": 0}, "on_each_pair's_order": {"agree": 1, "disagree": 0}, "mean_difference": 0.005, "mean_absolute_difference_as_percent_of_the_mean_size": 1.6, "mean_absolute_difference_in_changes_between_atoms_as_percent_of_their_mean_size": 2.6}, "PBEsol against r²SCAN": {"on_each_atom's_sign": {"agree": 1, "disagree": 0, "too_close_to_tell": 1}, "on_each_pair's_order": {"agree": 1, "disagree": 0}, "mean_difference": -0.035, "mean_absolute_difference_as_percent_of_the_mean_size": 11.5, "mean_absolute_difference_in_changes_between_atoms_as_percent_of_their_mean_size": 7.7}}, "median minutes for one hole on 32 CPUs, with each functional starting from the last one's orbitals": {"PBEsol": 13.8, "r²SCAN": 9.6, "LAK": 8.9}, "run_times": ["single points of the ground state in VASP, in PBEsol, then r²SCAN, then LAK, 2 runs (300 to 301 atoms): 1,442 to 2,150 s each on 32 vCPUs (AMD EPYC).", "single points with a core hole in VASP, in PBEsol, then r²SCAN, then LAK, 10 runs (300 to 301 atoms): 1,608 to 3,287 s each on 32 vCPUs (AMD EPYC)."]}